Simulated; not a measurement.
{"formula": "Ba4RhAsI2", "space_group": "P2/m", "property": "spin–orbit splittings at the band edges", "method": {"name": "r²SCAN with spin–orbit coupling", "program": "dft", "known_error": "In our tests on 11 semiconductors with no atom heavier than tellurium, r²SCAN's split-off energies were typically 5% under the measured ones (in Carrier and Wei, arXiv:cond-mat/0403409), while its gaps are usually too narrow, and its spin splittings have had only one test against measurement (Sakano et al., arXiv:1205.3005)."}, "notes": ["The bands, and so the gap, were made self-consistent with spin–orbit coupling, with no atom moved.", "The crystal has an inversion, which with time reversal keeps every level twofold, so no band's spins are split.", "Coordinates of k are in the reciprocal axes of the conventional cell."], "caution": "The crystal's structure or ground state is in some doubt; see the notes after the results.", "structure": {"cell": {"a": 8.074, "b": 4.686, "c": 8.704, "beta": 108.13}, "sites": [["Ba", "2m", 0.2531, 0, 0.8009], ["Ba", "2n", 0.2271, 0.5, 0.1985], ["Rh", "1a", 0, 0, 0], ["As", "1e", 0.5, 0.5, 0], ["I", "1f", 0, 0.5, 0.5], ["I", "1g", 0.5, 0, 0.5]], "relaxed_in": "r²SCAN+rVV10", "starting_structure": "a calculated one from the Alexandria database"}, "values": {"r²SCAN_gap_without_the_coupling_eV": 1.12, "r²SCAN_gap_with_the_coupling_eV": 1.12, "valence_top_at": "zone-boundary point k = (0.5, 0.5, 0)", "conduction_bottom_at": "near k = (0.27, 0, 0.25)", "valence_spin_splitting_meV": 0, "valence_spin_splitting_coefficient_α_eV_Å": 0, "conduction_spin_splitting_meV": 0, "conduction_spin_splitting_coefficient_α_eV_Å": 0}, "ground_state": {"method": "r²SCAN+rVV10", "program": "dft", "energy_above_hull_meV_per_atom": 0, "magnetic_order": "none"}, "notes_on_the_results": {"notes": ["Without the coupling, neither edge is a threefold level that lies clear of the other bands, so no split-off energy is given.", "The remaining notes are on the crystal's structure and ground state.", "In our tests on compounds of Rh, Ir, Pd, Pt or Au with oxygen or a halogen, so narrow a gap in r²SCAN+rVV10 was typically 45 to 65% narrower than HSE06's, which may itself be too wide."]}, "run_times": {"this_property": ["r²SCAN single point, 2 runs (8 atoms): 11 s (32 k-points) and 19 s (140 k-points) on 4 vCPUs (Intel Xeon).", "r²SCAN single point with band energies (8 atoms, 32 k-points, bands at 90 k-points): 10 s on 16 vCPUs (Intel Xeon).", "r²SCAN single point with band energies (8 atoms, 32 k-points, bands at 49 k-points): 23 s on 4 vCPUs (Intel Xeon).", "r²SCAN+SOC single point with band energies (8 atoms, 32 k-points, with a search for the band edges over many further k-points): 25 s on 16 vCPUs (Intel Xeon).", "Together these used 13 vCPU-minutes."]}}